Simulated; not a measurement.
{"formula": "(Br3)(AsF6)", "space_group": "P-1", "property": "refractive index and optical absorption", "method": {"name": "r²SCAN+rVV10 by independent particles, moved to HSE06's gap, without excitons, local fields, phonons or spin–orbit coupling", "program": "dft", "known_error": "In our tests on three crystals of molecules or rare-gas atoms the refractive index was 6 to 9% too high, partly because their relaxed cells are denser than the measured ones."}, "notes": ["The onsets rest on HSE06's gap, which is too narrow in such crystals, and leave out excitons, which lower a real edge and so take back much of that error, or reverse it. In our two tests, that gap lay 0.3 and 0.4 eV above the measured edge of absorption.", "Coordinates of k are in the reciprocal axes of the conventional cell.", "The remaining notes are on the crystal's structure and ground state.", "In a crystal of molecules, the gap in r²SCAN+rVV10 was typically 35 to 45% narrower than by G₀W₀ in our tests."], "structure": {"cell": {"a": 5.293, "b": 7.598, "c": 9.639, "alpha": 91.17, "beta": 79.49, "gamma": 80.23}, "sites": [["As", "2i", 0.0526, 0.2313, 0.1993], ["Br", "2i", 0.293, 0.2311, 0.5465], ["Br", "2i", 0.3203, 0.1789, 0.7797], ["Br", "2i", 0.4088, 0.6305, 0.1717], ["F", "2i", 0.0312, 0.0287, 0.2787], ["F", "2i", 0.0872, 0.4353, 0.1213], ["F", "2i", 0.1788, 0.6568, 0.6645], ["F", "2i", 0.1799, 0.7993, 0.8979], ["F", "2i", 0.2966, 0.1209, 0.0653], ["F", "2i", 0.2992, 0.2614, 0.2941]], "relaxed_in": "r²SCAN+rVV10", "starting_structure": "a calculated one from the Materials Project"}, "values": {"refractive_index_at_long_wavelengths": 1.75, "electronic_permittivity": 3.05, "refractive_index_at_589_nm": 1.8, "refractive_index_at_589_nm_by_polarisation": {"at 51° from a": 1.51, "at 45° from b": 1.75, "at 32° from c": 2.09}, "birefringence_at_long_wavelengths": 0.484, "birefringence_at_589_nm": 0.573, "abbe_number": 16, "onset_of_direct_absorption_at_1_per_μm_eV": 3.17, "onset_above_band_gap_eV": 0.11, "onset_of_direct_absorption_at_10_per_μm_eV": 3.82, "direct_absorption_at_589_nm_per_μm": 0, "efficiency_of_an_ideal_solar_cell_0.5_μm_thick_by_direct_absorption_percent": 2.5}, "ground_state": {"method": "r²SCAN+rVV10", "program": "dft", "energy_above_hull_meV_per_atom": 0, "magnetic_order": "none"}, "notes_on_the_results": {"notes": ["Every transition is moved up by 1.05 eV, which makes the least direct gap 3.10 eV, as in HSE06. The band gap in HSE06 is 3.05 eV, and without phonons nothing is absorbed between the two.", "The transition across r²SCAN+rVV10's least direct gap, at a point near k = (0.38, 0.34, −0.33), is weak: its Kane energy 2|p|²/m is 0.01 eV, as a mean over polarisations. The first transition at that point whose mean Kane energy is 1 eV or more lies 1.91 eV higher.", "Some polarisation reaches 1 per μm at 3.12 eV, and at 3.85 eV all of them do, a spread of 0.73 eV. The first polarisation lies at 33° from c and the last at 45° from b, 68° apart. In between, the strongest absorption falls back to 0.72 per μm, at 3.74 eV.", "Up to 10 eV, the mean ε₂, smoothed by 0.1 eV, has 9 peaks, of which the lowest in energy and the most prominent are 0.31 at 3.3 eV, 2.0 at 4.0 eV, 3.3 at 5.0 eV and 4.2 at 6.1 eV.", "Sunlight (AM1.5G) offers 1.6 mA/cm² above the band gap of 3.05 eV, of which a film 500 nm thick on a mirror, with no reflection at its front, absorbs 1.0. With only the radiative loss of a perfect absorber with that gap, a film's efficiency would be 2.5%."]}, "run_times": {"this_property": ["HSE06 single point with band energies (20 atoms, 30 k-points, bands at 8 k-points): 25 s on 16 vCPUs (AMD EPYC).", "r²SCAN+rVV10 single point with independent-particle optics (20 atoms, 48 k-points, 152 bands, k·p interpolation between the k-points): 27 s on 16 vCPUs (AMD EPYC).", "r²SCAN+rVV10 single point with independent-particle optics (20 atoms, 48 k-points, 1 k-point for the optics, 32 empty bands): 20 s on 16 vCPUs (AMD EPYC).", "Together these used 19 vCPU-minutes."]}}